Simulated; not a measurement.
{"material": "amorphous Ge₂₃Sb₂₂In₆Se₄₉", "nominal_atomic_percent": {"Ge": 23.0, "In": 6.0, "Sb": 22.0, "Se": 49.0}, "how_its_cells_were_made": "A learned potential (a NEP) cooled 6 melts of about 100 atoms (starting temperature 1200 K) at 0.7 K/ps, under 0.3 GPa, and another, PET-MAD, annealed them. VASP, in r²SCAN+rVV10 without spin, then relaxed each glass's atoms and volume at 0 K. The melts were cooled under a load, which was chosen to bring six trial glasses near their measured densities. So fast a quench leaves more disorder than a real glass has, and the composition may really crystallise or unmix.", "cells": 6, "density": {"method": "The volume that VASP's r²SCAN+rVV10 gave after the learned potential's quench.", "known_error": "It was about 4% under the measured density in 32 chalcogenide glasses and films.", "g_per_cm3": 5.2}, "thermal_conductivity": {"method": "Calculated by the harmonic theory of Allen and Feldman, in r²SCAN+rVV10 without spin, by our plane-wave PAW DFT code. That relaxed each cell's atoms again at its volume, to 0.003 eV/Å, and found its force constants by perturbation theory, at 300 eV and Γ. They were interpolated to 4×4×4 wavevectors, with the long-ranged forces of the Born charges. Those forces are left out in cells 1, 2, 3 and 5, where the filled and empty levels at that k-point, which may be a defect's, lie within 0.5 eV, and the levels there are smeared by 0.05 eV. A mode's diffusivity sums its couplings to the others by the heat flux, and we gave that sum's delta function a Gaussian's standard deviation of 0.37 to 0.39 meV, which is four spacings of the lower half of the modes. The modes have Bose–Einstein statistics, and the structure is frozen at every temperature. Anharmonicity, the long free paths of sound waves, any electrons' heat and a film's interfaces are left out.", "known_error": "It usually reads low, and it failed its check on changes. For about 35 chalcogenide glasses and films at room temperature, it gave a median of about 0.75 of the measured value, and 0.6 to 1.15 for eight in ten. Most bulk selenides read about 0.7, as did Ge₂Sb₂Te₅, the best-measured film, while one laboratory's films and two Te-rich glasses mostly read high. It followed the changes among bulk Ge–Ga–Se glasses, but among like tellurides it did worse than assuming none. Other temperatures are unchecked, and many such glasses soften or crystallise below 600 K.", "numerical_tests": "In tests on about ten chalcogenide cells, another k-point moved the value at 300 K by up to 4%, and the recommended 500 eV by about 1% at most. Leaving out the Born charges' forces lowered it by 2 to 6%. VASP's force constants, with our own sum, gave 7% more in one cell. Twice the atoms moved GeSe₂'s by −1 ± 3%.", "at_300_k_w_per_m_k": 0.173, "its_standard_error_over_the_cells": 0.004, "by_cell_at_300_k_w_per_m_k": {"1": 0.165, "2": 0.184, "3": 0.169, "4": 0.168, "5": 0.187, "6": 0.168}, "thermal_diffusivity_at_300_k_mm2_per_s": 0.124, "by_temperature_w_per_m_k": {"100 K": 0.157, "150 K": 0.167, "200 K": 0.17, "250 K": 0.172, "300 K": 0.173, "400 K": 0.175, "500 K": 0.175, "600 K": 0.175}}, "minimum_thermal_conductivity": {"method": "Cahill and Pohl's formula, for comparison, with the speeds of sound from Voigt's averages of VASP's r²SCAN+rVV10 elastic constants. For those a learned potential proposed how the ions follow a strain.", "known_error": "It reads high. For about 35 chalcogenides, the value at 300 K was a median 1.3 times the measured one, and 1.1 to 2.1 for eight in ten. Such cells' Young's moduli average about 14% under the measured ones, so the speeds are probably a little low.", "longitudinal_and_transverse_speeds_km_per_s": [2.65, 1.47], "at_300_k_w_per_m_k": 0.33, "at_high_temperature_w_per_m_k": 0.33}, "thermodynamics": {"method": "Our harmonic sums over the same r²SCAN+rVV10 modes of our DFT code, at constant volume.", "known_error": "They weren't checked against measurements. They leave out anharmonicity, expansion, the glass transition and the configurational entropy.", "heat_capacity_j_per_g_k": {"100 K": 0.207, "150 K": 0.241, "200 K": 0.256, "250 K": 0.264, "300 K": 0.269, "400 K": 0.274, "500 K": 0.276, "600 K": 0.277}, "vibrational_entropy_at_300_k_j_per_k_and_mole_of_atoms": 42.4, "zero_point_energy_mev_per_atom": 24.0}, "vibrations": {"method": "Our sums over the same harmonic r²SCAN+rVV10 modes and Allen–Feldman diffusivities of our DFT code, with the cells pooled. A participation ratio is 1 where all atoms share a mode's energy equally.", "known_error": "They weren't checked against measurements. In four cells of various glasses, VASP's wavenumbers agreed within about 5 cm⁻¹ (root mean square). So small a cell describes the lowest band poorly, and overstates a localised mode's participation ratio.", "columns": ["per cent of the modes", "their mean diffusivity in mm²/s", "per cent of the conductivity at 300 K", "their mean participation ratio at Γ", "per cent of the infrared intensity at Γ, by the Born charges of cells 4 and 6"], "by_wavenumber_per_cm": {"0 to 20": [1.6, 0.61, 8.0, 0.37, 0.2], "20 to 40": [7.9, 0.32, 21.1, 0.47, 2.4], "40 to 60": [11.6, 0.229, 22.1, 0.48, 4.3], "60 to 80": [12.5, 0.174, 18.1, 0.48, 5.9], "80 to 100": [10.7, 0.134, 11.9, 0.44, 8.0], "100 to 120": [7.6, 0.085, 5.3, 0.33, 5.6], "120 to 140": [5.5, 0.058, 2.6, 0.23, 5.9], "140 to 160": [6.7, 0.05, 2.7, 0.22, 9.6], "160 to 180": [7.7, 0.045, 2.7, 0.21, 12.3], "180 to 200": [7.9, 0.042, 2.6, 0.21, 11.3], "200 to 220": [7.0, 0.03, 1.6, 0.16, 10.2], "220 to 240": [4.4, 0.017, 0.6, 0.09, 7.2], "240 to 260": [3.8, 0.012, 0.3, 0.08, 6.1], "260 to 280": [3.0, 0.01, 0.2, 0.06, 5.8], "280 to 300": [1.7, 0.006, 0.1, 0.04, 4.2], "300 to 320": [0.4, 0.002, 0.0, 0.03, 1.1]}}, "run_times": ["r²SCAN+rVV10 relaxation, perturbation theory and Allen–Feldman sums in our DFT code, 4 runs (100 atoms): 877 to 1,039 s each on 16 vCPUs (AMD EPYC).", "r²SCAN+rVV10 relaxation, perturbation theory with a field and Allen–Feldman sums in our DFT code, 2 runs (100 atoms): 924 to 993 s each on 16 vCPUs (AMD EPYC)."]}